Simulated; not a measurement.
{"formula": "PaPuO4", "space_group": "I4_1/amd", "property": "orbital make-up of the electronic states", "method": {"name": "r²SCAN+U (U = 1 eV on Pu), with Löwdin's projections of the states", "program": "dft", "known_error": "We haven't tested it with a U on an f shell, and without a U another choice of orbitals often changes a share by 10 to 60% of itself, and typically moves a centre by 0.1 eV, or by 0.3 for an early metal's d and 0.7 for a metal's p."}, "notes": ["The DFT code projects the states on free atoms' orbitals, made orthogonal by Löwdin's method, and our own script averages over energy, so counts and shares are approximate.", "A shell's centre is the mean energy of the middle 80% of its filled states, over all its element's atoms, and its marks are the means around their 10% and 90% points. Its count includes its share of the bonds, so a formally empty shell has one too.", "What a shell has below the lowest energy that is counted, as in the 2s bands of N, O and F, is left out, so its count can be short.", "Energies are from the valence-band top, and states are counted down to −12 eV. A shell may have gaps between its marks, so its centre is a mean and needn't be a level. Weight in a distant band can pull a mark far out, and the centre too.", "The U lowers the filled states of the shell that it acts on and raises the empty ones, so these figures depend on its size.", "In reality the 5f states of Pa and Pu are much changed by spin–orbit coupling and by correlation, which are left out, so their figures are only a rough guide.", "The shares of the highest filled and the lowest empty state are means over any states that are degenerate with them. Those within 0.3 eV can differ, since a flatter band nearby can outweigh that state.", "The rest of the states lies in shells that aren't named, such as most elements' outer s, or in no orbital, as between the atoms. Most metals' empty p shells aren't projected on, so their neighbours' counts and shares take in part of that weight.", "The d shells of Pa and Pu are wide enough to take in part of the neighbours' states, so their weight in the filled states can be too high.", "The remaining notes are on the crystal's structure and ground state.", "Few compounds of Pa have been made, so a missing competing phase is likelier than usual.", "The ground state's two gaps alone don't show whether spin–orbit coupling has inverted the bands.", "With spin–orbit coupling a gap in r²SCAN+U is usually too narrow, unless the bands are inverted, so it needn't be nearer the real one than the gap without.", "r²SCAN+U can choose the wrong magnetic order, or give one to a crystal that really has none."], "caution": "The crystal's structure or ground state is in some doubt; see the notes after the results.", "structure": {"origin_choice": 2, "cell": {"a": 5.473, "c": 10.839}, "sites": [["Pa", "4a", 0, 0.75, 0.125], ["Pu", "4b", 0, 0.25, 0.375], ["O", "16f", 0.233, 0, 0]], "relaxed_in": "r²SCAN+U (U = 1 eV on Pu)", "starting_structure": "a calculated one from the Materials Project"}, "values": {"filled_shells": {"Pa 6d": {"electrons_per_atom": 1.5, "centre_eV": -5.74, "lower_mark_eV": -6.6, "upper_mark_eV": -4.2}, "Pa 5f": {"electrons_per_atom": 1.5, "centre_eV": -4.06, "lower_mark_eV": -5.6, "upper_mark_eV": -1.6}, "Pu 6d": {"electrons_per_atom": 1.1, "centre_eV": -5.2, "lower_mark_eV": -6.5, "upper_mark_eV": -3.7}, "Pu 5f": {"electrons_per_atom": 5.2, "centre_eV": -0.8, "lower_mark_eV": -3.1, "upper_mark_eV": -0.1}, "O 2p": {"electrons_per_atom": 4.6, "centre_eV": -4.54, "lower_mark_eV": -6.2, "upper_mark_eV": -3.2}}, "shares_within_0.3_eV_of_the_valence_band_top_percent": {"Pu 5f": 88, "Pa 5f": 5, "O 2p": 5, "Pa 6d": 1, "Pu 6d": 1, "the rest": 1}, "shares_within_0.3_eV_of_the_conduction_band_bottom_percent": {"Pa 5f": 83, "Pu 5f": 7, "Pu 6d": 4, "O 2p": 3, "Pa 6d": 2, "the rest": 1}, "shares_of_the_highest_filled_state_percent": {"Pu 5f": 89, "O 2p": 8, "Pa 5f": 1, "Pa 6d": 1, "the rest": 1}, "shares_of_the_lowest_empty_state_percent": {"Pa 5f": 75, "Pu 5f": 10, "Pu 6d": 7, "O 2p": 4, "Pa 6d": 2, "the rest": 1}, "other_spins_edge_below_the_valence_band_top_eV": 2.82, "other_spins_edge_above_the_conduction_band_bottom_eV": 0.08, "top_and_bottom_have_opposite_spins": false}, "ground_state": {"method": "r²SCAN+U", "program": "dft", "energy_above_hull_meV_per_atom": 0, "magnetic_order": "ferromagnetic", "kind_of_order_is_decided_in_this_method": false}, "notes_on_the_results": {"notes": ["The remaining notes are on the crystal's structure and ground state.", "The ground state's moments on plutonium are the spins alone, without the orbital moments that spin–orbit coupling brings. The real moments on plutonium, and their order, may be quite different, or they may vanish.", "The magnetic order is undecided, since the lowest states are too close to rank with confidence.", "An order of the f orbitals shifts atoms by up to 0.02 Å, which is averaged out in the structure that is given.", "The electrons with a U may settle in several states, and this is the lowest that a search found in this cell."]}, "run_times": {"this_property": ["r²SCAN+U single point with density of states (12 atoms, 6×6×6 k-mesh, 12×12×12 k-mesh for the density of states, spin-polarised): 4.1 min on 16 vCPUs (Intel Xeon)."]}}